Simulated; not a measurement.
{"formula": "C8H7CoN3OS2", "space_group": "P-1", "property": "orbital make-up of the electronic states", "method": {"name": "r²SCAN+rVV10, with Löwdin's projections of the states", "program": "our DFT code", "known_error": "In our tests on 61 crystals, our DFT code and VASP agreed within 0.05 eV on a centre and 1 point on a share nine times in ten, but another choice of orbitals often changes a share by 10 to 60% of itself, and typically moves a centre by 0.1 eV, or by 0.3 for an early metal's d and 0.7 for a metal's p."}, "notes": ["Our DFT code projects the states on free atoms' orbitals, made orthogonal by Löwdin's method, and our own script averages over energy, so counts and shares are approximate.", "A shell's centre is the mean energy of the middle 80% of its filled states, over all its element's atoms, and its marks are the means around their 10% and 90% points. Its count includes its share of the bonds, so a formally empty shell has one too.", "What a shell has below the lowest energy that is counted, as in the 2s bands of N, O and F, is left out, so its count can be short.", "Energies are from the valence-band top, and states are counted down to −12 eV. A shell may have gaps between its marks, so its centre is a mean and needn't be a level. Weight in a distant band can pull a mark far out, and the centre too.", "The shares of the highest filled and the lowest empty state are means over any states that are degenerate with them. Those within 0.3 eV can differ, since a flatter band nearby can outweigh that state.", "The rest of the states lies in shells that aren't named, such as most elements' outer s, or in no orbital, as between the atoms. Most metals' empty p shells aren't projected on, so their neighbours' counts and shares take in part of that weight.", "The remaining notes are on the crystal's structure and ground state.", "Without a U, the gap in r²SCAN+rVV10 of a compound with moments on an open d shell can be several times too narrow.", "r²SCAN+rVV10 can choose the wrong magnetic order, or give one to a crystal that really has none."], "caution": "The crystal's structure or ground state is in some doubt; see the notes after the results.", "values": {"filled_shells": {"Co 3d": {"electrons_per_atom": 7.3, "centre_eV": -2.12, "lower_mark_eV": -5.2, "upper_mark_eV": -0.2}, "C 2p": {"electrons_per_atom": 2.6, "centre_eV": -5.49, "lower_mark_eV": -9.0, "upper_mark_eV": -2.6}, "O 2p": {"electrons_per_atom": 4.6, "centre_eV": -4.57, "lower_mark_eV": -9.3, "upper_mark_eV": -1.5}, "N 2p": {"electrons_per_atom": 3.3, "centre_eV": -5.04, "lower_mark_eV": -8.2, "upper_mark_eV": -1.3}, "H 1s": {"electrons_per_atom": 0.6, "centre_eV": -6.36, "lower_mark_eV": -9.8, "upper_mark_eV": -4.2}, "S 3p": {"electrons_per_atom": 4.3, "centre_eV": -2.82, "lower_mark_eV": -6.6, "upper_mark_eV": -0.6}}, "shares_within_0.3_eV_of_the_valence_band_top_percent": {"Co 3d": 63, "S 3p": 22, "N 2p": 8, "C 2p": 3, "O 2p": 3, "the rest": 2}, "shares_within_0.3_eV_of_the_conduction_band_bottom_percent": {"Co 3d": 85, "C 2p": 6, "S 3p": 4, "O 2p": 1, "N 2p": 1, "the rest": 2}, "shares_of_the_highest_filled_state_percent": {"Co 3d": 60, "S 3p": 24, "N 2p": 9, "C 2p": 4, "O 2p": 1, "the rest": 2}, "shares_of_the_lowest_empty_state_percent": {"Co 3d": 85, "C 2p": 6, "S 3p": 4, "N 2p": 1, "O 2p": 1, "the rest": 2}}, "structure": {"cell": {"a": 7.673, "b": 8.238, "c": 10.302, "alpha": 61.61, "beta": 64.96, "gamma": 75.07}, "sites": [["Co", "2i", 0.1196, 0.1543, -0.0094], ["C", "2i", 0.0838, 0.7541, 0.3604], ["C", "2i", 0.1672, 0.5761, 0.8356], ["C", "2i", 0.1754, 0.6203, 0.4597], ["C", "2i", 0.2369, 0.6233, 0.1765], ["C", "2i", 0.2997, 0.4812, 0.4194], ["C", "2i", 0.3305, 0.4881, 0.2734], ["C", "2i", 0.3907, 0.3275, 0.5292], ["C", "2i", 0.4783, 0.0424, 0.1359], ["O", "2i", 0.0189, 0.8825, 0.1305], ["N", "2i", 0.1136, 0.7515, 0.2225], ["N", "2i", 0.1514, 0.4245, 0.8619], ["N", "2i", 0.3707, 0.0389, 0.8914], ["H", "2i", 0.0153, 0.1355, 0.6155], ["H", "2i", 0.1451, 0.6232, 0.5712], ["H", "2i", 0.253, 0.6361, 0.0626], ["H", "2i", 0.3826, 0.3581, 0.6235], ["H", "2i", 0.3171, 0.2007, 0.5855], ["H", "2i", 0.4264, 0.3852, 0.2346], ["H", "2i", 0.4595, 0.7051, 0.5338], ["S", "2i", 0.1914, 0.7855, 0.8008], ["S", "2i", 0.2683, 0.1562, 0.1726]], "relaxed_in": "r²SCAN+rVV10", "starting_structure": "a measured one from the Crystallography Open Database"}, "ground_state": {"method": "r²SCAN+rVV10", "program": "our DFT code", "energy_above_hull_meV_per_atom": 324, "magnetic_order": "antiferromagnetic"}, "notes_on_the_results": {"notes": ["The remaining notes are on the crystal's structure and ground state.", "The crystal's relaxation moved far from the starting structure.", "Its volume ends 7% smaller and its cell's c ends 7% longer than in the measured structure from which it began. The calculation leaves out thermal and zero-point expansion."]}, "run_times": {"this_property": ["Our DFT code, r²SCAN+rVV10 single point with density of states (88 atoms, 36 k-points, 192-point k-mesh for the density of states, spin-polarised): 6.7 min on 16 vCPUs (AMD EPYC)."]}}